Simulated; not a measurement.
{"formula": "BiNiF6", "space_group": "P312", "property": "magnetocrystalline anisotropy and orbital moments", "method": {"name": "r²SCAN with spin–orbit coupling, by second variation with a local stand-in for r²SCAN's exchange–correlation kernel in the spins' response", "program": "dft", "known_error": "On 20 ferromagnetic metals in our tests, given their measured structures and orders, it had the measured easy direction for 15 and the anisotropy constant within a factor of two for 10, but another order can reverse its sign."}, "notes": ["The finest k-mesh has 4,096 points, with 71 empty bands and a smearing of 0.1 eV.", "The remaining notes are on the crystal's structure and ground state.", "r²SCAN+U can choose the wrong magnetic order, or give one to a crystal that really has none."], "caution": "The crystal's structure or ground state is in some doubt; see the notes after the results.", "structure": {"cell": {"a": 5.097, "c": 4.902}, "sites": [["Bi", "1a", 0, 0, 0], ["Ni", "1d", "1/3", "2/3", 0.5], ["F", "6l", 0.0245, 0.3524, 0.2611]], "relaxed_in": "r²SCAN+U (U = 2.4 eV on Ni)", "starting_structure": "a calculated one from the Alexandria database"}, "values": {"anisotropy_constant_MJ_per_m3": null}, "ground_state": {"method": "r²SCAN+U", "program": "dft", "energy_above_hull_meV_per_atom": 42, "magnetic_order": "ferromagnetic"}, "notes_on_the_results": {"notes": ["None of the figures below is given as a value, since it is an oxide or a halide that comes out as a metal, which is often false and then spoils the anisotropy.", "Spin–orbit coupling is added to the collinear state by second variation. In r²SCAN the spin moments within atomic spheres are Bi −0.08, Ni 1.56, F −0.04 μB. This calculation leaves out the U, so its moments and gap differ from the ground state's. The net spin moment gives μ₀M = 0.13 T.", "The easy axis comes out as c. Spins at right angles to it, along [1 −1 0], cost 0.100 meV per magnetic atom more, so K = 0.145 MJ/m³, to within about 0.047 from the k-points and their smearing.", "Orbital moments within atomic spheres, in second variation, with the spins along c and then along [1 −1 0], and positive where parallel to the atom's spin: Bi 0.003 and 0.003; Ni 0.085 and 0.083 μB.", "The remaining notes are on the crystal's structure and ground state.", "The crystal comes out as a metal with its U, which suits insulators: a U favours moments, and an order of charges or orbitals that would open a gap can be missed."]}, "run_times": {"this_property": ["r²SCAN single point with force-theorem magnetic anisotropy, 2 runs (8 atoms, 8×8×8 k-mesh, spin-polarised): 39 s and 4.0 min (16×16×16 k-mesh for the non-self-consistent bands) on 16 vCPUs (Intel Xeon).", "pymatgen, Ewald sums of magnetic dipoles: 2 s on 4 vCPUs (AMD EPYC).", "Together these used 75 vCPU-minutes."]}}